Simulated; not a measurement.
{"formula": "ReAl12", "space_group": "Im-3", "property": "relaxed structure and formation energy", "method": {"name": "r²SCAN", "program": "dft", "known_error": "On alloys and other crystals with few anions or none in our tests, it missed measured formation enthalpies by 0.05 eV per atom and volumes by 1.5% on average. Its competing phases and elements may have used one too. Put on one zero, their energies agreed within 0.13 meV per atom in nine of ten, but about one magnetic run in fifty ended in another state."}, "notes": ["A learned potential took the relaxation's first steps, and DFT finished it. No distortion of lower symmetry was looked for, except any that an order of spins or orbitals brings, so the crystal may be unstable against one.", "The values with spin–orbit coupling rest on a further run, with no atom moved. All the others leave it out.", "The hull is built from a list of measured and predicted phases of these elements, in the same method. Most of those were relaxed by a learned potential and then loosely by DFT, which in a few left the potential's cell as it was.", "In our tests the cohesive energies of 22 transition metals missed by 0.4 eV per atom on average, and a compound carries its elements' errors in proportion.", "The states at the Fermi level are averaged over about 0.1 eV.", "The formation energy is relative to hcp Re and fcc Al.", "Our list of phases has no other structure of this formula, so none was compared."], "structure": {"cell": {"a": 7.481}, "sites": [["Re", "2a", 0, 0, 0], ["Al", "24g", 0, 0.1876, 0.308]], "relaxed_in": "r²SCAN", "before_relaxation": {"source": "a calculated one from the Materials Project", "space_group": "Im-3", "cell": {"a": 7.478}, "sites": [["Re", "2a", 0, 0, 0], ["Al", "24g", 0, 0.1875, 0.308]]}}, "values": {"formation_energy_eV_per_atom": -0.138, "energy_above_hull_meV_per_atom": 0, "cohesive_energy_eV_per_atom": 4.03, "band_gap_eV": 0.0, "states_at_fermi_level_per_eV_per_atom": 0.19, "unenhanced_sommerfeld_coefficient_mJ_per_K2_per_mol_of_atoms": 0.45, "density_g_per_cm3": 4.04, "volume_Å3_per_atom": 16.11, "magnetic_order": "none", "formation_energy_with_spin_orbit_eV_per_atom": -0.131, "band_gap_with_spin_orbit_eV": 0.0, "states_at_fermi_level_with_spin_orbit_per_eV_per_atom": 0.19, "dimensions_of_bonding": 3, "is_polar": false, "nearest_neighbours_Å": {"Re–Al": 2.7}, "neighbours": {"Re": "12 Al at 2.70 Å [icosahedron]", "Al": "1 Re at 2.70 Å and 10 Al at 2.74 to 2.87 Å"}, "lowest_mixture_of_other_formulas": [{"formula": "Al", "share_of_atoms": 0.615}, {"formula": "ReAl4", "space_group": "Cm", "share_of_atoms": 0.385, "formation_energy_eV_per_atom": -0.3, "structure_is_by_analogy": true}], "energy_above_that_mixture_meV_per_atom": -23}, "measured": ["Measured: density 3.97 g/cm³ (X-ray)."], "notes_on_the_results": {"notes": ["The relaxed crystal is itself among the listed phases, one from the Materials Project, and the Materials Project or the COD lists a sample in its space group.", "No moments survive from a start with parallel spins."]}, "run_times": {"relaxation_and_ground_state": ["r²SCAN single point, 4 runs (13 atoms): from 6 s (4×4×4 k-mesh, spin-polarised) to 9 s (6×6×6 k-mesh, spin-polarised, light settings) on 4 vCPUs (AMD EPYC), summing to 30 s.", "r²SCAN relaxation (13 atoms, 6×6×6 k-mesh, 5 steps): 5 s on 16 vCPUs (AMD EPYC).", "r²SCAN single point with band energies (13 atoms, 6×6×6 k-mesh, bands at 64 k-points): 12 s on 4 vCPUs (AMD EPYC).", "r²SCAN single point with density of states (13 atoms, 5×5×5 k-mesh, 10×10×10 k-mesh for the density of states): 9 s on 4 vCPUs (AMD EPYC).", "r²SCAN+SOC single point with density of states (13 atoms, 5×5×5 k-mesh, 10×10×10 k-mesh for the density of states): 8 s on 16 vCPUs (AMD EPYC).", "Together these used 6.9 vCPU-minutes."]}}